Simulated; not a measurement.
{"defect": "a vacancy of O", "passivant": "NH", "place": "1.4 Å into the amorphous SiO₂ from interface 2, the N face, (000-1), of GaN under SiO₂", "stack": "SiO₂ on the polar faces of GaN", "series": ["the passivants of one O vacancy (at O246, a vacancy of O) in a stack of SiO₂ on the polar faces of GaN, by the passivant"], "model": "The clean cell has 266 atoms and is 11.5 × 11.5 Å in the plane. It repeats 12 Å of GaN and 13 Å of amorphous SiO₂, with no vacuum. In the plane the GaN has r²SCAN's lattice constant (a = 3.184 Å). The film is one small, fully bonded network of about 2.3 g/cm³, which stands in for the glass. Interface 1 has 12 Ga–O bonds to the film. Interface 2 has seven N–Si and four N–Ga bonds to the film, with four Ga atoms in the film beside it. Both faces' bonding was chosen by counting electrons, to fill every bond and to offset the crystal's polarisation. The cell has one threefold Ga atom and three threefold O atoms. The cell is one of 48 networks that were annealed by switching bonds under a model of springs, with six H atoms on chosen sorts of site. The learned potential PET-MAD relaxed the lowest, and r²SCAN chose among eight for a low energy, a clean gap, a small field in the channel and a usual density. The cell was aged until 47 anneals and pushes with PET-MAD proposed nothing that r²SCAN put 0.01 eV lower. r²SCAN then relaxed its atoms and its period. A real interface has many local structures, and this is only one.", "method": "Plane-wave PAW DFT in our DFT code, with waves that fade out about a cutoff of 510 eV and end at 561, the one k-point (¼, ¼, ¼) and 0.01 eV of Gaussian smearing. The meta-GGA r²SCAN and the screened hybrid HSE06 each relaxed all the atoms, at a fixed lattice. The learned potential PET-MAD, which knows no charge, relaxed 48 starts of the bare defect and 86 with the passivant, and proposed their forms. Rough neutral single points, and then the relaxed states' orbitals, suggested which charges could be stable with the Fermi level between about -1.0 and 4.8 eV on HSE06's scale below. No charge past ±4 was tried, nor past ±2 in a cell that differs from the clean one only by an O atom or an added H. r²SCAN relaxed the likeliest forms, and any that were built by rule, with the charge +2, +1 or 0 when bare and +4, +3, +2, +1 or 0 with the passivant. In each charge that the bare defect or the passivated one held, it also relaxed any new form among the lowest two that another learned potential found from those forms and 32 or more distortions. For the bare and the passivated defect that search had two rounds, whose starts and forms are counted together, repeats included. The second had more and other distortions, and handed up to twice as many forms to r²SCAN. HSE06 relaxed the lowest of them, and further starts. Each charge's lowest state was then solved again with a free spin and a search for lower electronic states. A charge counts only if it stays at the defect, and its periodic images are removed by this study's own solution of Komsa and Pasquarello's model for layered dielectrics. The single points are only of the charges that HSE06 holds. So small a cell can't show a shallow level. A layer's band edges are calculated apart, in the same functional on a k-mesh, and lined up by the potential at its inner atoms. They are the bulk material's, and lack a thin layer's confinement, though a monolayer's are those of the lone sheet. A crystal's have r²SCAN's shift from spin–orbit coupling, which nothing else has, and a glass's lie in the tails of its bands. No energy has vibrations or temperature.", "known_errors": "Against 10 measured activation energies of H₂'s reaction with dangling bonds and of the H's loss, with zero-point terms, HSE06 was 0.35 eV off on average (16% of their size). That missed our marks, but beat predicting no change between like cases. The others' mean misses were: HISS 0.36 eV (17%), r²SCAN 0.39 eV (18%). At the Si and Ge of a channel, its barriers counted from H₂ in the gas were on average 0.33 eV too low (21%), and its energies to free an H atom 0.48 eV too high (18%). Some of the measured barriers count from H₂ dissolved in the oxide, which could move that first error by 0.1 eV (6%) either way. Those are all in Si, SiGe, SiC or SiO₂, and no other material's, passivant's or step's energy was checked. r²SCAN's anharmonic X–H stretches were on average 2.6% from 12 measured ones, some of them on free surfaces. That failed our check, as it did no better between like cases than predicting no change. Against 10 measured levels of dangling bonds at Si and SiC under SiO₂, HSE06 was 0.58 eV off on average (28% of the gap). That failed our check, as it did no better between like cases than predicting no change. On Si its +1/0 levels were on average 0.31 eV too low (28%), and its 0/−1 levels 0.13 eV too high (12%). On SiC those of a C adatom over a second-layer C, which may not be the measured centre, were 2.01 eV too high (62%). On the hollow site, which was tried afterwards, its +1/0 level was 0.43 eV too low (13%), and its 0/−1 level 0.92 eV too high (28%). Against 46 measured levels of main-group defects in bulk crystals, placed in the middle of such stacks' channels, HSE06 gave a value for 43, and was 0.13 eV off on average (7% of the gap). That missed our marks, but beat predicting no change between like cases. Against 24 measured levels of transition metals placed likewise, HSE06 was 0.18 eV off on average (13% of the gap). That passed our check. Against 9 measured levels in insulators, which are less surely assigned, HSE06 gave a value for 7, and was 0.54 eV off on average (8% of the insulator's calculated gap), mostly too low. That missed our marks, but beat predicting no change between like cases. Against 36 measured valence offsets at insulators, HSE06 was 0.73 eV off on average (36% of their size), mostly too low. That missed our marks, but beat predicting no change between like cases. HSE06's isotropic hyperfine couplings were a median of 22% from 9 measured ones. That missed our marks, but beat predicting no change between like cases. This stack's HSE06 barrier for holes from GaN into amorphous SiO₂, at its (0001) face, is 1.16 eV (53%) under the median of 4 laboratories' measurements, which span 1.4 eV. This stack's HSE06 barrier for holes from GaN into amorphous SiO₂, at its (000-1) face, is 1.60 eV (60%) under the median of 2 laboratories' measurements, which span 1.1 eV. This stack's HSE06 barrier for electrons from GaN into amorphous SiO₂, at its (0001) face, is 0.31 eV (11%) over one laboratory's measurement. This stack's HSE06 barrier for electrons from GaN into amorphous SiO₂, at its (000-1) face, is 1.10 eV (52%) over one laboratory's measurement. A 4×4 k-mesh moved r²SCAN's formation energies of seven defects by up to 0.03 eV (about 1%) in a stack on Si that is 12 Å wide, and a Si vacancy's by 0.18 eV (about 5%) in one of 11 Å. The search for forms had one round unless the method says two, and it can miss a lower one, above all in a glass. After one round, a harder search put some charge over 0.1 eV lower in r²SCAN in 18 of 70 random defects, by 0.55 eV on average (19% of those formation energies) and up to 1.3. After two, a third round did so in 8 of 50 others, by 0.47 eV on average (23% of those formation energies) and up to 1.0. A state with fewer than two unpaired electrons had our DFT code's light search for lower electronic states, and its standard one lowered none of 180 such states. In 139 defects, VASP's r²SCAN levels on the same structures differed by 0.02 eV on average (0.8% of the first layer's HSE06 gap). In 73 cases drawn at random, a wider search from another seed found a passivated form over 0.1 eV lower in r²SCAN for 21, by up to 3.44 eV (74% of its binding energy). In 69 cases, VASP's r²SCAN binding energy on the same structures differed by 0.03 eV on average (0.5%).", "notes": ["In HSE06's charge +2 the group has come apart, as H268 has left it.", "In HSE06's charge +1 the group has come apart, as H268 has left it.", "In HSE06's charge 0 the group has come apart, as H268 has left it.", "In HSE06's charge +2 the passivated vacancy has moved or spread, by the test that the bare one has. Such a charge's energies and levels include that rearrangement.", "Bare: In HSE06 these atoms have left their sites in the clean stack, by up to 2.0 Å: in charge +2, O158. The energies and levels of such a charge include that rearrangement.", "Bare: In HSE06's charge +2 the stack has rebonded well beyond the defect, and an atom over 5 Å away has moved by over 1 Å. Its energy and levels include that rearrangement.", "Bare: The defect may have further levels in its own layer's wider gap, since a charge whose orbital lies in the bands of GaN can't be kept on it here.", "Bare: At a level outside the gap of GaN, one of the two charges would in time give its carrier to those bands. It stays at the defect here, since this thin cell's gap is wider or its own atoms hold it.", "With the passivant: In HSE06 these atoms have left their sites in the clean stack, by up to 1.7 Å: in charge +2, N267 and O170. The energies and levels of such a charge include that rearrangement.", "With the passivant: In charge 0 the atoms ended in different forms in HSE06 and r²SCAN, so part of their difference is one of structure.", "With the passivant: The defect may have further levels in its own layer's wider gap, since a charge whose orbital lies in the bands of GaN can't be kept on it here.", "Bare: In a separate study of the same states, a cell of twice the area moved HSE06's level +2/+1 by +0.43 eV (13% of the gap). So the levels aren't converged to better than that."], "conventions": "Edges, levels and orbitals count from each functional's own valence edge of GaN, where that layer comes nearest to the bare defect. A built-in field makes that edge vary with depth, which moves any energy that changes the charge. A binding energy is what it takes to remove the passivant, and a reaction energy is negative where passivation gives energy off. An energy at an edge or at mid-gap has the Fermi level there in GaN, and each defect in its lowest held charge. Atoms keep their numbers in the clean stack, added ones follow those, and z runs across the layers. Each near atom is at its periodic image nearest the defect, so a bond may cross the cell's edge. An IAO charge is an atom's charge in our DFT code's intrinsic atomic orbitals.", "band_edges_eV": {"HSE06": {"GaN": {"valence": 0.0, "conduction": 3.21}, "amorphous SiO₂": {"valence": -1.05, "conduction": 6.42}}, "HISS": {"GaN": {"valence": 0.0}, "amorphous SiO₂": {"valence": -1.29, "conduction": 7.25}}, "TASK": {"GaN": {"valence": 0.0, "conduction": 3.11}, "amorphous SiO₂": {"valence": -0.88, "conduction": 7.61}}, "r²SCAN": {"GaN": {"valence": 0.0, "conduction": 2.36}, "amorphous SiO₂": {"valence": -0.76, "conduction": 5.61}}, "G₀W₀ from HSE06, in the bulk crystal, on HSE06's scale, with no like correction to the defect's levels": {"known_error": "G₀W₀'s edges aren't shown to be better than the hybrids'. It has no vertex terms or vibrations, its gap of Si is 1.41 eV, or 26% over the 1.12 measured at room temperature, and a start from r²SCAN made seven crystals' gaps 6 to 15% narrower.", "GaN": {"valence": -0.8, "conduction": 3.11}}}, "binding_energy_eV": {"against a free NH radical": {"with both in charge +1": {"HSE06": 5.47, "HISS": 5.82, "r²SCAN": 5.64}, "with both in charge 0": {"HSE06": 5.85, "HISS": 6.08, "r²SCAN": 5.94}, "at the conduction edge": {"HSE06": 5.85, "HISS": 6.08, "r²SCAN": 5.94}}}, "effect on the gap of GaN": {"bare, it has a deep level in the gap; with the passivant, it has a deep level in the gap": ["HSE06", "HISS", "TASK", "r²SCAN"]}, "lowest_held_charges_as_the_Fermi_level_rises_through_that_gap": {"bare": {"HSE06": ["+2", "0"], "HISS": ["+2", "0"], "TASK": ["+2", "0"], "r²SCAN": ["+2", "0"]}, "passivated": {"HSE06": ["+2", "0"], "HISS": ["+2", "0"], "TASK": ["+2", "0"], "r²SCAN": ["+2", "0"]}}, "charge_transition_levels_eV": {"bare": {"+2/0": {"HSE06": 2.5, "HISS": 2.82, "TASK": 2.19, "r²SCAN": 1.9}, "+1/0, which are never the lowest together in HSE06": {"HSE06": 1.28, "HISS": 1.56, "TASK": 0.87, "r²SCAN": 0.72}}, "passivated": {"+2/+1, which are never the lowest together in HSE06": {"HSE06": 2.0, "HISS": 2.18, "TASK": 1.12, "r²SCAN": 1.13}, "+1/0, which are never the lowest together in HSE06": {"HSE06": 0.9, "HISS": 1.3, "TASK": 0.54, "r²SCAN": 0.42}}}, "agreement_of_the_functionals": {"spread_of_the_binding_energy_at_mid-gap": "0.44 eV, or 11% of HSE06's binding energy", "all_give_the_reaction_with_the_elements_one_sign": true}, "bare_at_mid-gap_in_HSE06": [{"charge": "+2", "net_spin_moment_mu_B": 0, "atoms": [{"atom": "Si206", "bonds_angstrom": {"O160": 1.597, "O255": 1.644, "O251": 1.659, "N11": 1.776}, "bond_angles_degrees": [89.6, 103.5, 105.1, 105.5, 115.2, 137.6], "iao_charge": 1.73, "iao_charge_in_the_clean_stack": 1.72}, {"atom": "Si209", "bonds_angstrom": {"O162": 1.571, "O170": 1.59, "O213": 1.67, "N5": 1.802}, "bond_angles_degrees": [105.9, 107.6, 108.5, 109.5, 110.4, 114.9], "iao_charge": 1.7, "iao_charge_in_the_clean_stack": 1.71}, {"atom": "Si192", "bonds_angstrom": {"O253": 1.591, "O251": 1.64, "O172": 1.732, "N13": 1.79}, "bond_angles_degrees": [91.5, 103.6, 109.1, 111.5, 117.5, 119.3], "iao_charge": 1.71, "iao_charge_in_the_clean_stack": 1.73}, {"atom": "O255", "bonds_angstrom": {"Si208": 1.625, "Si206": 1.644}, "bond_angles_degrees": [127.8], "iao_charge": -0.9, "iao_charge_in_the_clean_stack": -0.91}, {"atom": "Si205", "bonds_angstrom": {"O216": 1.575, "O167": 1.591, "O158": 1.738, "N1": 1.745}, "bond_angles_degrees": [101.9, 106.0, 107.5, 111.8, 111.9, 116.5], "iao_charge": 1.72, "iao_charge_in_the_clean_stack": 1.73}, {"atom": "O213", "bonds_angstrom": {"Si186": 1.636, "Si209": 1.67}, "bond_angles_degrees": [127.8], "iao_charge": -0.91, "iao_charge_in_the_clean_stack": -0.91}], "distances_across_the_defect_angstrom": {"Si206–Si209": 4.12}, "new_bonds_angstrom": {"O172–Si192": 1.73, "Si206–O255": 1.64, "Si209–O213": 1.67}, "broken_bonds_angstrom": {"Si192–O255": 2.55, "Si205–O213": 3.25}, "largest_move_of_a_host_atom_angstrom": {"within 5 Å": 2.31, "beyond": 2.03}, "included_correction_for_periodic_images_eV": 0.63}], "passivated_in_HSE06": [{"charge": "+2", "net_spin_moment_mu_B": 0, "atoms": [{"atom": "N267", "bonds_angstrom": {"N6": 1.477, "Si179": 1.743, "Si209": 1.779}, "bond_angles_degrees": [116.3, 116.6, 119.0]}, {"atom": "H268", "bonds_angstrom": {"O160": 1.012}, "iao_charge": 0.41}, {"atom": "N6", "bonds_angstrom": {"N267": 1.477, "Ga24": 1.944, "Ga21": 1.951, "Ga22": 1.997}, "bond_angles_degrees": [96.3, 104.8, 105.9, 107.4, 117.6, 125.3], "iao_charge": -0.55, "iao_charge_in_the_clean_stack": -0.87}, {"atom": "Si179", "bonds_angstrom": {"O164": 1.596, "O216": 1.611, "O249": 1.656, "N267": 1.743}, "bond_angles_degrees": [103.8, 105.0, 105.5, 106.3, 116.0, 119.0], "iao_charge": 1.72, "iao_charge_in_the_clean_stack": 1.71}, {"atom": "Ga169", "bonds_angstrom": {"O172": 1.791, "O171": 1.833, "N8": 1.947, "O251": 2.252}, "bond_angles_degrees": [74.6, 88.9, 102.1, 114.7, 123.9, 142.2], "iao_charge_in_the_clean_stack": 1.16}, {"atom": "O170", "bonds_angstrom": {"Si209": 1.629, "Si206": 1.644}, "bond_angles_degrees": [117.1], "iao_charge": -0.87, "iao_charge_in_the_clean_stack": -0.88}], "new_bonds_angstrom": {"N6–N267": 1.48, "O160–H268": 1.01, "Ga169–O251": 2.25, "O170–Si206": 1.64, "Si209–N267": 1.78}, "broken_bonds_angstrom": {"N6–Si179": 2.74, "Ga169–O170": 2.64}, "largest_move_of_a_host_atom_angstrom": {"within 5 Å": 1.67, "beyond": 0.84}, "included_correction_for_periodic_images_eV": 0.6}, {"charge": "+1", "net_spin_moment_mu_B": 1, "atoms": [{"atom": "N267", "bonds_angstrom": {"Si206": 1.729, "Si209": 1.749, "Si179": 1.761}, "bond_angles_degrees": [108.2, 124.2, 126.4], "iao_charge": -1.11}, {"atom": "H268", "bonds_angstrom": {"O160": 0.999}, "iao_charge": 0.42}, {"atom": "N6", "bonds_angstrom": {"Ga22": 1.905, "Ga24": 1.911, "Ga21": 1.915}, "bond_angles_degrees": [115.4, 115.5, 120.7], "iao_charge_in_the_clean_stack": -0.87}, {"atom": "Si179", "bonds_angstrom": {"O164": 1.596, "O249": 1.64, "O216": 1.667, "N267": 1.761}, "bond_angles_degrees": [99.1, 99.9, 108.9, 109.0, 119.2, 121.0], "iao_charge": 1.72, "iao_charge_in_the_clean_stack": 1.71}], "new_bonds_angstrom": {"O160–H268": 1.0, "Si179–N267": 1.76, "Si206–N267": 1.73, "Si209–N267": 1.75}, "broken_bonds_angstrom": {"N6–Si179": 2.99}, "largest_move_of_a_host_atom_angstrom": {"within 5 Å": 0.96, "beyond": 0.75}, "hirshfeld_spins": {"N6": 0.72}, "hyperfine_couplings_MHz": [{"atom": "N6", "isotope": "N-14", "isotropic": 36.6, "principal_values": [-2.4, -2.3, 114.5]}, {"atom": "O216", "isotope": "O-17", "isotropic": -8.9, "principal_values": [-17.8, -4.5, -4.4]}, {"atom": "N267", "isotope": "N-14", "isotropic": 5.5, "principal_values": [2.5, 2.5, 11.5]}, {"atom": "N36", "isotope": "N-14", "isotropic": 4.6, "principal_values": [2.3, 2.3, 9.3]}], "localised_orbitals": [{"eV": 1.75, "spin": "down", "filling": 0.0, "largest_shares": {"N6": 0.65}}], "included_correction_for_periodic_images_eV": 0.15}, {"charge": "0", "net_spin_moment_mu_B": 0, "atoms": [{"atom": "N267", "bonds_angstrom": {"Si206": 1.71, "Si209": 1.713, "Si179": 1.767}, "bond_angles_degrees": [113.8, 121.3, 121.4], "iao_charge": -1.13}, {"atom": "H268", "bonds_angstrom": {"O249": 0.977}, "iao_charge": 0.4}, {"atom": "Si179", "bonds_angstrom": {"O164": 1.61, "O216": 1.663, "N267": 1.767, "N6": 1.872}, "bond_angles_degrees": [93.3, 93.7, 108.3, 109.8, 110.1, 134.8], "iao_charge": 1.65, "iao_charge_in_the_clean_stack": 1.71}, {"atom": "O249", "bonds_angstrom": {"H268": 0.977, "Si183": 1.616}, "bond_angles_degrees": [120.6], "iao_charge": -0.81, "iao_charge_in_the_clean_stack": -0.89}], "new_bonds_angstrom": {"Si179–N267": 1.77, "Si206–N267": 1.71, "Si209–N267": 1.71, "O249–H268": 0.98}, "broken_bonds_angstrom": {"Si179–O249": 2.28}, "largest_move_of_a_host_atom_angstrom": {"within 5 Å": 0.97, "beyond": 0.65}, "localised_orbitals": [{"eV": 0.04, "spin": "both", "filling": 1.0, "share_on_the_near_atoms": 0.86, "largest_shares": {"N267": 0.53}}], "included_correction_for_periodic_images_eV": 0.0, "near_atoms_angstrom": {"H268": [0.21, 0.89, -0.87], "N267": [-0.21, -0.89, 0.87], "O249": [-0.71, 0.66, -1.11], "O160": [1.43, 0.97, 0.33], "Si179": [-1.51, 0.3, 0.99], "Si206": [1.43, -0.44, 1.08], "O216": [-1.61, 1.95], "Si209": [-0.5, -2.56, 1.1], "O164": [-2.91, -0.38, 0.56], "Si183": [-1.4, 1.33, -2.42], "O251": [2.68, -1.44, 0.64], "Ga157": [1.33, 2.7], "N6": [-1.43, 0.38, 2.85], "N11": [1.68, -0.35, 2.85], "O170": [0.75, -3.3, 0.48], "O158": [0.67, 3.49, -0.64], "O162": [-1.91, -3.1, 0.62], "O236": [-0.3, 2.11, -3.29], "N5": [-2.68, 2.91]}}], "hydrogen's_vibrations_in_r²SCAN": {"charge": "0", "stretches_with_only_that_bond's_atoms_moving_per_cm": [{"bond": "O249–H268", "length_angstrom": 0.98, "with_H": {"harmonic": 3396, "anharmonic_fundamental": 3117}, "with_D": {"harmonic": 2472, "anharmonic_fundamental": 2325}}]}, "higher_forms_with_the_passivant": {"charge +2": {"r²SCAN": [{"eV_higher": 0.32, "net_spin_moment_mu_B": 0, "new_bonds_angstrom": {"N6–N267": 1.49, "O160–H268": 1.01, "Ga169–O251": 1.99, "O170–Si206": 1.86, "O172–Si192": 1.68, "Si206–O255": 1.73, "Si209–N267": 1.75}, "broken_bonds_angstrom": {"N6–Si179": 2.77, "Ga169–O172": 2.44, "Si192–O255": 2.45}}, {"eV_higher": 0.49, "net_spin_moment_mu_B": 0, "new_bonds_angstrom": {"N6–N267": 1.52, "Ga169–O251": 2.16, "O172–Si192": 1.69, "Si179–N267": 1.83, "Si206–O255": 1.65, "Si209–N267": 1.93, "N267–H268": 1.05}, "broken_bonds_angstrom": {"N6–Si179": 2.8, "Ga169–O172": 2.33, "Si192–O255": 2.42}}, {"eV_higher": 1.78, "net_spin_moment_mu_B": 0, "new_bonds_angstrom": {"O160–H268": 1.01, "Si179–N267": 1.78, "Si206–N267": 1.75, "Si209–N267": 1.76}, "broken_bonds_angstrom": {"N6–Si179": 2.91}}, {"eV_higher": 2.39, "net_spin_moment_mu_B": 0, "new_bonds_angstrom": {"O170–N267": 1.54, "Si206–N267": 1.84, "Si209–N267": 1.79, "N267–H268": 1.03}}]}, "charge +1": {"HSE06": [{"eV_higher": 0.06, "net_spin_moment_mu_B": 1, "new_bonds_angstrom": {"O160–H268": 0.99, "O170–Si206": 1.89, "Si179–N267": 1.73, "Si206–N267": 1.83, "Si209–N267": 1.73}, "broken_bonds_angstrom": {"N6–Si179": 2.98}}], "r²SCAN": [{"eV_higher": 0.13, "net_spin_moment_mu_B": 1, "new_bonds_angstrom": {"O160–H268": 1.0, "O170–Si206": 1.9, "Si179–N267": 1.73, "Si206–N267": 1.83, "Si209–N267": 1.73}, "broken_bonds_angstrom": {"N6–Si179": 2.97}}, {"eV_higher": 0.36, "net_spin_moment_mu_B": 1, "new_bonds_angstrom": {"Si179–N267": 1.86, "Si206–N267": 1.8, "Si209–N267": 1.79, "O249–H268": 1.0}}, {"eV_higher": 0.56, "net_spin_moment_mu_B": 1, "new_bonds_angstrom": {"Si206–N267": 1.75, "Si209–N267": 1.73, "N267–H268": 1.02}}, {"eV_higher": 1.21, "net_spin_moment_mu_B": 1, "new_bonds_angstrom": {"Si179–N267": 1.85, "Si206–O255": 1.65, "Si209–N267": 1.76, "N267–H268": 1.02}, "broken_bonds_angstrom": {"Si192–O255": 2.39}}]}}, "charges_tried_and_not_held_with_the_passivant": {"HSE06": {"+4": "the charge or a change of bonds went elsewhere in the stack", "+3": "an electron lay in the stack's own empty states, wholly or in part"}, "r²SCAN": {"+4": "a hole lay in the stack's own filled states, wholly or in part", "+3": "the charge or a change of bonds went elsewhere in the stack"}}, "run_times": ["r²SCAN relaxation in our DFT code, 16 runs (265 to 266 atoms): 59 to 664 s each on 16 vCPUs (AMD EPYC, Intel Xeon).", "search of the defect's forms with the learned potential PET-MAD, 5 runs (265 to 267 atoms): 323 to 802 s each on 16 vCPUs (AMD EPYC, Intel Xeon).", "r²SCAN single point with a search for lower states in our DFT code, 4 runs (265 to 266 atoms): 203 to 485 s each on 16 vCPUs (AMD EPYC, Intel Xeon).", "r²SCAN rough single points on the proposed forms in our DFT code, 12 runs (265 to 267 atoms): 96 to 234 s each on 16 vCPUs (AMD EPYC, AMD EPYC 9755, Intel Xeon, Intel Xeon 6975P-C).", "relaxations with a learned potential, and not DFT, 15 runs (265 to 267 atoms): 8 to 27 s each on one shared H100.", "HSE06 relaxation in our DFT code, 3 runs (265 to 266 atoms): 371 to 461 s each on 16 vCPUs (AMD EPYC, Intel Xeon).", "HSE06 single point with a search for lower states in our DFT code, 4 runs (265 to 266 atoms): 36 to 69 s each on one H200.", "HSE06 relaxation in our DFT code, 2 runs (265 atoms): 599 to 793 s each on 32 vCPUs (Intel Xeon).", "HISS single point with a search for lower states in our DFT code, 4 runs (265 to 266 atoms): 51 to 93 s each on one H200.", "TASK single point with a search for lower states in our DFT code, 4 runs (265 to 266 atoms): 142 to 321 s each on 16 vCPUs (AMD EPYC, Intel Xeon).", "r²SCAN relaxation in our DFT code, 37 runs (266 to 267 atoms): 11 to 85 s each on one H100.", "r²SCAN single point with a search for lower states in our DFT code, 4 runs (267 atoms): 14 to 17 s each on one H100.", "HSE06 relaxation in our DFT code, 7 runs (267 atoms): 16 to 122 s each on one H100.", "HSE06 single point with a search for lower states in our DFT code, 3 runs (267 atoms): 41 to 48 s each on one H100.", "HISS single point with a search for lower states in our DFT code, 3 runs (267 atoms): 58 to 59 s each on one H100.", "TASK single point with a search for lower states in our DFT code, 3 runs (267 atoms): 13 to 18 s each on one H100.", "r²SCAN displacements of hydrogen in our DFT code (267 atoms): 584 s on 16 vCPUs (AMD EPYC 9755)."]}